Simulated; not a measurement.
{"formula": "Rh", "space_group": "Fm-3m", "property": "thermal expansion", "method": {"name": "the quasi-harmonic approximation to first order (Grüneisen's relation), by finite displacements in r²SCAN", "program": "The DFT code for the forces and stresses, with our own scripts for the phonons and their sums", "known_error": "In our test of r²SCAN on 24 metals, mostly elements, the mean coefficient near 300 K was typically 10% from the measured one, and nine in ten were within 27%."}, "notes": ["The phonons are frozen waves at 6 special wavevectors, in supercells of up to 6 atoms, with the crystal pulled and pushed by up to 0.8%.", "The modes and the stiffness are kept as at 0 K, so above 300 K a real crystal's coefficient usually rises further than these do.", "The full quasi-harmonic approximation, which lets the crystal soften as it swells, is no surer than the first order. Here it takes each frequency as a straight line in the strain, which raised its value by 1 to 8% in our test on seven cubic crystals.", "In our test, a finer set of wavevectors typically moved the Grüneisen parameter of a group of modes by under 0.1, but by up to 0.4, and its mean frequency by up to 6%.", "Left out are defects, melting and other changes of phase, and any anharmonicity beyond the modes' shift with strain.", "The electrons are smeared by 0.25 eV, which weakens any anomaly that comes from the Fermi surface.", "A mean coefficient is over the directions, and at one temperature unless a range is named. The bulk moduli are Reuss's bound. Those at 0 and 300 K are the static lattice's at those temperatures' volumes, so they have only the softening that comes from swelling. The modes are grouped by frequency, and their Grüneisen parameters are weighted by heat capacity. Those, the thermal pressures and any compliances are at the volume of 0 K with zero-point motion, and the mean coefficient is the thermal pressure over three times the modulus there."], "caution": "The crystal's structure or ground state is in some doubt; see the notes after the results.", "structure": {"cell": {"a": 3.8}, "sites": [["Rh", "4a", 0, 0, 0]], "relaxed_in": "r²SCAN", "starting_structure": "a measured one from the Crystallography Open Database"}, "values": {"mean_linear_expansion_at_300_K_1e-6_per_K": 8.5, "mean_linear_expansion_by_temperature_1e-6_per_K": {"100 K": 5.3, "200 K": 7.8, "300 K": 8.5, "400 K": 8.8, "500 K": 9.0, "700 K": 9.2, "1000 K": 9.5, "1300 K": 9.7}, "mean_linear_expansion_from_300_to_1000_K_1e-6_per_K": 9.1, "fully_quasi_harmonic_expansion_at_300_K_1e-6_per_K": 8.9, "electrons_part_of_expansion_1e-6_per_K": 0.2, "mean_gruneisen_parameter_at_300_K": 2.39, "mean_frequency_by_third_of_the_modes_cm-1": {"lowest": 132, "middle": 171, "highest": 214}, "gruneisen_parameter_by_third_of_the_modes": {"lowest": 2.0, "middle": 2.5, "highest": 2.8}, "part_of_mean_expansion_by_third_of_the_modes_1e-6_per_K": {"lowest": 2.4, "middle": 2.8, "highest": 3.0}, "thermal_pressure_at_300_K_MPa_per_K": 7.0, "zero_point_swelling_percent_of_volume": 0.33, "volume_at_300_K_Å3_per_atom": 13.83, "density_at_300_K_g_per_cm3": 12.35, "static_bulk_modulus_GPa": 280, "bulk_modulus_at_0_K_GPa": 276, "bulk_modulus_at_300_K_GPa": 270, "heat_capacity_at_constant_pressure_at_300_K_J_per_K_mol_atoms": 24.9, "specific_heat_at_300_K_J_per_g_K": 0.242, "electrons_part_of_heat_capacity_J_per_K_mol_atoms": 0.9}, "measured": ["The measured bulk modulus is 264 GPa, by ultrasound, on a single crystal (quoted by Rodrigo-Ramon et al., Scientific Reports, 2024).", "The measured heat capacity is 25 J/(K·mol of atoms), at 298.15 K, from a thermochemical table (quoted by the CRC Handbook of Chemistry and Physics, 2000).", "The measured linear thermal expansion is 8.4 × 10⁻⁶/K, at 293 K, from a compilation of the literature (assessed by Corruccini and Gniewek, NBS Monograph 29, 1961).", "Measured: Grüneisen parameter 2.32 (298 K, thermal expansion).", "Measured: Grüneisen parameter 2.23.", "Measured: Grüneisen parameter 2.26.", "Measured: bulk modulus 270.4 GPa (measurement temperature between 1 and 300 K).", "Measured: bulk modulus 280.1 GPa (fcc).", "Measured: bulk modulus 270.4 GPa (298 K, isothermal).", "Measured: density 12.41 g/cm³ (at STP).", "Measured: density 12500 kg/m³ (293 K).", "Measured: density 12.5 g/cm³ (fcc, 298 K).", "Measured: heat capacity 25 J/(mol K).", "Measured: heat capacity 25.4 J/(mol K), or 25.4 J/(K·mol of atoms) (fcc, 273 K).", "Measured: linear thermal expansion coefficient 8.5 10⁻⁶/K (electrodeposit).", "Measured: linear thermal expansion coefficient 8.5 10⁻⁶/K (fcc (A1), 273 to 373 K).", "Measured: volume 13.75 Å³/atom (diffraction)."], "ground_state": {"method": "r²SCAN", "program": "dft", "energy_above_hull_meV_per_atom": 0, "magnetic_order": "none"}, "notes_on_the_results": {"notes": ["The wavevectors were chosen by the learned potentials PET-OMAD and PET-MAD, which give 8.2 and 11.2 × 10⁻⁶/K for the mean coefficient, on structures that the potentials relaxed and DFT didn't. In our tests such a set typically missed a denser one's mean coefficient by 1%, and one time in ten by 4%.", "No mode at these wavevectors has a negative Grüneisen parameter.", "In DFT the crystal passes our test of stability at the wavevectors that give these numbers, near the volume that zero-point motion gives it. It is stable throughout the zone in the learned potentials PET-OMAD, PET-MAD and PET-OMat, on structures that the potentials relaxed and DFT didn't.", "A separate calculation of its harmonic spectrum, by frozen waves, found no imaginary mode at its own wavevectors.", "The remaining notes are on the crystal's structure and ground state.", "Learned potentials relaxed some other structures of this formula and put them higher, and DFT didn't calculate them, so one may still be lower."]}, "run_times": {"this_property": ["The learned potential PET-OMAD, relaxation, and quasi-harmonic phonons in supercells (1-atom unit cell): 21 s on 4 vCPUs (AMD EPYC).", "The learned potential PET-MAD, relaxation, and quasi-harmonic phonons in supercells (1-atom unit cell): 32 s on 4 vCPUs (AMD EPYC).", "The learned potential PET-OMat, relaxation, and quasi-harmonic phonons in supercells (1-atom unit cell): 23 s on 4 vCPUs (AMD EPYC).", "r²SCAN single point, 18 runs: from 2 s (1 atom, 25×25×25 k-mesh) to 58 s (6 atoms, 7×7×7 k-mesh) on 4 vCPUs, summing to 6.6 min.", "Together these used 32 vCPU-minutes."]}}